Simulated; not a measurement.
{"formula": "La3DyO6", "space_group": "R-3", "property": "refractive index and optical absorption", "method": {"name": "r²SCAN by independent particles, moved to HSE06's gap, without excitons, local fields, phonons or spin–orbit coupling", "program": "our DFT code", "known_error": "We have no test with 4f electrons held in the core, and in our tests on 54 other crystals with direct gaps over 1.2 eV, it missed the refractive index measured below the gap by 3% on average."}, "notes": ["The 4f electrons of Dy are held in the core, so every transition from or to them is missing, and the real crystal can absorb light below these onsets. r²SCAN misplaces the f levels of La, so the transitions from or to them are unreliable.", "The remaining notes are on the crystal's structure and ground state.", "Dy is calculated as trivalent, with its 4f electrons held in the core, so their moment and levels are left out. Its PAW file is pslibrary's, regenerated with an added f projector that was set by agreement with VASP.", "The gap in r²SCAN is usually too narrow, but the 4f levels that are left out, above all Pr's and Tb's, can really lie inside a wide gap, and make the real one narrower still."], "values": {"refractive_index_at_long_wavelengths": 1.93, "electronic_permittivity": 3.74, "refractive_index_at_589_nm": 1.97, "refractive_index_at_589_nm_by_polarisation": {"across c": 1.97, "along c": 1.96}, "birefringence_at_long_wavelengths": 0.009, "birefringence_at_589_nm": 0.01, "abbe_number": 39, "onset_of_direct_absorption_at_1_per_μm_eV": 5.66, "onset_above_band_gap_eV": 0.32, "onset_of_direct_absorption_at_10_per_μm_eV": 6.17, "direct_absorption_at_589_nm_per_μm": 0, "efficiency_of_an_ideal_solar_cell_0.5_μm_thick_by_direct_absorption_percent": 0.0}, "structure": {"cell": {"a": 10.145, "c": 11.782}, "sites": [["La", "18f", 0.0385, 0.2661, 0.2089], ["Dy", "3a", 0, 0, 0], ["Dy", "3b", 0, 0, 0.5], ["O", "18f", 0.0274, 0.1846, 0.8777], ["O", "18f", 0.0304, 0.212, 0.4056]], "relaxed_in": "r²SCAN", "starting_structure": "a calculated one from the Alexandria database"}, "ground_state": {"method": "r²SCAN", "program": "our DFT code", "energy_above_hull_meV_per_atom": 6, "magnetic_order_without_4f_moments": "none"}, "notes_on_the_results": {"notes": ["Every transition is moved up by 1.07 eV, which makes the least direct gap 5.34 eV, as in HSE06. That is also its band gap.", "The transition across r²SCAN's least direct gap, at Γ, is weak: its Kane energy 2|p|²/m is 0.05 eV, as a mean over polarisations (0.00 across c and 0.14 along c). The first transition at that point whose mean Kane energy is 1 eV or more lies 0.63 eV higher.", "Direct absorption that is under 1 per μm, but can still matter in a thick piece, begins at the least direct gap of 5.34 eV.", "Some polarisation reaches 1 per μm at 5.63 eV, and at 5.84 eV all of them do, a spread of 0.22 eV. By axis, it is first reached at 5.63 eV across c and 5.84 eV along c.", "Up to 12 eV, the mean ε₂, smoothed by 0.1 eV, has peaks of 5.3 at 7.2 eV and 5.2 at 10.3 eV.", "The onsets share the error of HSE06's gap. In our tests on crystals other than halides to which it gave 4 to 6 eV, HSE06 missed 14 measured band gaps by 0.4 eV on average, nearly always too narrow, and 28 edges of absorption by as much, either way."]}, "run_times": {"this_property": ["Our DFT code, HSE06 single point with band energies (20 atoms, 3×3×3 k-mesh, bands at 3 k-points): 3.0 min on 16 vCPUs (Intel Xeon).", "Our DFT code, r²SCAN single point with independent-particle optics (20 atoms, 54 k-points, 232 bands, k·p interpolation between the k-points): 2.9 min on 4 vCPUs (Intel Xeon).", "Our DFT code, r²SCAN single point with independent-particle optics (20 atoms, 54 k-points, 1 k-point for the optics, 121 empty bands): 43 s on 4 vCPUs (Intel Xeon).", "Together these used 62 vCPU-minutes."]}}